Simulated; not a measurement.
{"material": "ZrO2 with La on 3.12% of the cation sites and H on 1.56% of the anion sites, stress-free", "wanted": "its permittivity, stiffness and piezoelectric constants", "series": ["ZrO2 with 1 La on cation sites and 1 X on anion sites, in a cell of 32 formula units, stress-free: the element X changes", "Fluorite oxides with 1 La on cation sites and 1 H on anion sites, in a cell of 32 formula units, stress-free: the host changes", "ZrO2 with 1 X on cation sites and 1 H on anion sites, in a cell of 32 formula units, stress-free: the element X changes", "ZrO2 with n La on cation sites and n H on anion sites, in a cell of 32 formula units, stress-free: the number n changes"], "method": "Plane-wave PAW DFT in our DFT code, at 0 K, in a neutral periodic cell of 32 formula units, Zr31LaO63H, with a smooth cutoff centred at 570 eV (510 in HSE06). Structures were searched with the learned potential PET-MAD, and relaxed on the forces of r²SCAN+rVV10. The cations are in one fixed quasi-random arrangement. Vacancies and guest anions are on the lowest sites that a search of each stress-free phase found. The search for the tetragonal phase leans against forms in which Hf and Zr lose their eighth bond, so such a form can lie lower. The cell's edges are relaxed and its angles held, but for the monoclinic one. Values in r²SCAN, PBEsol, LDA and HSE06 are each relaxed again in that functional, on its own lattice. Gaps are between the last filled and the first empty level on four k-points that include Γ, after a search for lower electronic states. Optical permittivities and Born charges are by perturbation theory, on k-points that our DFT code refines. The ions' harmonic response, the stiffness and the Berry phases are by finite differences on the k-point (¼, ¼, ¼), and in HSE06 on those four points.", "definitions": "Permittivities are relative and at fixed strain, stiffnesses are at fixed field, and piezoelectric constants are the proper ones. All are those of one domain, with no part from moving walls, hopping defects or a change of phase. Axes 1, 2 and 3 are x, y and z, which lie along or near each cell's a, b and c. In the polar phase a is the long axis, and c points along the polarisation as counted from the fluorite structure. The tetragonal phase has a cell like the fluorite's, and its fourfold axis is that of its largest shift, which is usually a. d33f is along c, with the plane across it clamped. A mean is a third of the trace. The effective polar frequency is that at which one vibration with all the Born charges' strength would give the ions' part of the permittivity. The shifts are means along axis 3, for a field or a strain along it, and linearity is tested only there. Coordinations are Hoppe's effective ones.", "known_errors": ["Mean errors of r²SCAN+rVV10 against measurements at room temperature, with marks that were set beforehand: monoclinic and polar fluorites' static permittivity, 17% on 4 values (mark 25%); bulk yttria-stabilised zirconia's static permittivity, 21% on 4 values (mark 20%) and 44% on 1 change with doping, which misses; doped tetragonal and cubic films' static permittivity, 41% on 6 values (mark 25%), which misses; yttria-stabilised zirconia's optical permittivity, 9% on 1 value (mark 10%).", "For HfO2 and its alloys alone, the sizes were off by these amounts: static permittivity −31 to +145% (8 values).", "For ZrO2 and its alloys alone, the sizes were off by these amounts: static permittivity −11 to +27% (6 values); optical permittivity +9% (1 value).", "Laboratories differ by up to about half on these permittivities. Stiffnesses, piezoelectric constants, strained films and uncompensated vacancies weren't checked against measurements.", "Against denser k-meshes, in one or two doped cells, the semilocal permittivities, stiffnesses and e33 moved by 0.2% at most, and the shears' e by under 2%, but the one k-point splits tetragonal HfO2's two equal principal values by up to 6%.", "In 16 polar cells VASP, along our DFT code's patterns of shifts, differed on average by 2.9% in the ions' part of ε33, 3.7% in e33 and 0.6% in C33.", "In 3 doped hafnias, the standard deviation between two or three quasi-random arrangements was 0 to 2% in the monoclinic phase's mean static permittivity, 1 to 5% in the polar one's, 18 to 39% in the tetragonal one's and 7 to 43% in e33.", "In 5 doped zirconias, the standard deviation between two or three quasi-random arrangements was 0 to 1% in the monoclinic phase's mean static permittivity, 1 to 10% in the polar one's, 2 to 7% in the tetragonal one's and 3 to 32% in e33."], "doubts": ["Some of these results are doubtful; see the notes after them."], "phases": {"polar orthorhombic (Pca2₁)": {"mean_static_permittivity": {"r²SCAN+rVV10": 25.1, "r²SCAN": 26.0, "PBEsol": 26.5, "LDA": 24.7, "HSE06": 24.9}, "static_permittivity_11_22_33": {"r²SCAN+rVV10": [21.5, 26.8, 27.2], "r²SCAN": [21.9, 28.0, 28.0], "PBEsol": [22.7, 28.9, 27.9], "LDA": [21.3, 26.7, 26.0], "HSE06": [21.1, 26.8, 26.9]}, "mean_optical_permittivity": {"r²SCAN+rVV10": 5.06, "r²SCAN": 5.03, "PBEsol": 5.51, "LDA": 5.5, "HSE06": 4.68}, "e33_C_per_m2": {"r²SCAN+rVV10": -1.66, "r²SCAN": -1.48, "PBEsol": -1.56, "LDA": -1.78, "HSE06": -1.4}, "e31_C_per_m2": {"r²SCAN+rVV10": -1.69, "r²SCAN": -1.95, "PBEsol": -1.57, "LDA": -1.21, "HSE06": -2.03}, "e32_C_per_m2": {"r²SCAN+rVV10": -1.86, "r²SCAN": -1.85, "PBEsol": -1.74, "LDA": -1.67, "HSE06": -1.75}, "e15_C_per_m2": {"r²SCAN+rVV10": -0.26, "r²SCAN": -0.32, "PBEsol": -0.26, "LDA": -0.18, "HSE06": -0.34}, "e24_C_per_m2": {"r²SCAN+rVV10": 0.68, "r²SCAN": 0.69, "PBEsol": 0.73, "LDA": 0.73, "HSE06": 0.6}, "d33_pm_per_V": {"r²SCAN+rVV10": -2.8, "r²SCAN": -2.0, "PBEsol": -2.6, "LDA": -3.6, "HSE06": -1.7}, "d31_pm_per_V": {"r²SCAN+rVV10": -2.7, "r²SCAN": -4.1, "PBEsol": -2.5, "LDA": -0.8, "HSE06": -4.6}, "d32_pm_per_V": {"r²SCAN+rVV10": -3.0, "r²SCAN": -2.8, "PBEsol": -2.9, "LDA": -2.8, "HSE06": -2.4}, "d15_pm_per_V": {"r²SCAN+rVV10": -3.1, "r²SCAN": -4.0, "PBEsol": -3.2, "LDA": -2.0, "HSE06": -4.3}, "d24_pm_per_V": {"r²SCAN+rVV10": 7.9, "r²SCAN": 8.1, "PBEsol": 9.1, "LDA": 8.5, "HSE06": 6.8}, "d33f_pm_per_V": {"r²SCAN+rVV10": -4.59, "r²SCAN": -4.03, "PBEsol": -4.42, "LDA": -4.91, "HSE06": -3.66}, "C11_C22_C33_GPa": {"r²SCAN+rVV10": [360, 376, 363], "r²SCAN": [338, 376, 368], "PBEsol": [350, 365, 353], "LDA": [387, 383, 363], "HSE06": [335, 392, 384]}, "C23_C13_C12_GPa": {"r²SCAN+rVV10": [124, 107, 142], "r²SCAN": [125, 100, 132], "PBEsol": [124, 109, 142], "LDA": [132, 125, 162], "HSE06": [129, 97, 130]}, "C44_C55_C66_GPa": {"r²SCAN+rVV10": [86, 86, 120], "r²SCAN": [85, 80, 115], "PBEsol": [81, 80, 114], "LDA": [86, 89, 124], "HSE06": [88, 78, 116]}, "Hill_bulk_and_shear_moduli_GPa": {"r²SCAN+rVV10": [205, 105], "r²SCAN": [199, 102], "PBEsol": [202, 100], "LDA": [218, 106], "HSE06": [202, 105]}, "gap_eV": {"r²SCAN+rVV10": 4.31, "r²SCAN": 4.33, "PBEsol": 3.8, "LDA": 3.81, "HSE06": 5.48}, "lattice_constants_A": {"r²SCAN+rVV10": [5.282, 5.078, 5.101], "r²SCAN": [5.298, 5.089, 5.116], "PBEsol": [5.267, 5.067, 5.089], "LDA": [5.222, 5.033, 5.049], "HSE06": [5.28, 5.074, 5.101]}, "what_explains_them_in_r²SCAN+rVV10": {"volume_per_cation_site_A3": 34.2, "density_g_per_cm3": 6.032, "by_element": {"La": {"coordination": 7.0, "bond_A": 2.366, "bader_charge_e": 2.12, "mean_born_charge_e": 4.2, "shift_against_O_pm_per_MV_per_cm": 1.09, "shift_against_O_pm_per_percent_of_strain": -2.37}, "Zr": {"coordination": 6.7, "bond_A": 2.146, "bader_charge_e": 2.69, "mean_born_charge_e": 5.36, "shift_against_O_pm_per_MV_per_cm": 0.91, "shift_against_O_pm_per_percent_of_strain": -1.17}, "O": {"coordination": 3.4, "bond_A": 2.148, "bader_charge_e": -1.35, "mean_born_charge_e": -2.69}, "H": {"coordination": 2.8, "bond_A": 2.106, "bader_charge_e": -0.62, "mean_born_charge_e": -0.95, "shift_against_O_pm_per_MV_per_cm": -0.49, "shift_against_O_pm_per_percent_of_strain": 1.74}}, "largest_shear_stress_that_the_held_shape_leaves_GPa": 0.4, "anions'_mean_polar_shift_A": 0.284, "vacancies'_and_guest_anions'_sites": [{"what": "H", "bonded_sites": ["La", "Zr", "Zr"], "nearest_dopant_A": 2.0}], "effective_polar_frequency_per_cm": 306, "ions'_part_of_the_permittivity_33": {"linear": 22.2, "between fields of ±1 MV/cm": 22.2}, "with_the_ions_clamped": {"e33_C_per_m2": 0.64, "C33_GPa": 413}, "ions'_part_of_e33_C_per_m2": {"linear": -2.3, "between strains of ±0.5%": -2.3}}}, "tetragonal (P4₂/nmc)": {"mean_static_permittivity": {"r²SCAN+rVV10": 57.5, "r²SCAN": 85.9, "PBEsol": 58.3, "LDA": 42.5, "HSE06": 272.6}, "static_permittivity's_principal_values": {"r²SCAN+rVV10": [18.7, 68.2, 85.6], "r²SCAN": [18.6, 85.0, 154.2], "PBEsol": [20.1, 71.1, 83.7], "LDA": [20.7, 51.1, 55.7], "HSE06": [18.9, 80.4, 718.4]}, "mean_optical_permittivity": {"r²SCAN+rVV10": 5.1, "r²SCAN": 5.07, "PBEsol": 5.58, "LDA": 5.59, "HSE06": 4.73}, "Hill_bulk_and_shear_moduli_GPa": {"r²SCAN+rVV10": [188, 68]}, "gap_eV": {"r²SCAN+rVV10": 4.43, "r²SCAN": 4.45, "PBEsol": 3.8, "LDA": 3.71, "HSE06": 5.44}, "lattice_constants_A": {"r²SCAN+rVV10": [5.218, 5.1, 5.1], "r²SCAN": [5.246, 5.111, 5.111], "PBEsol": [5.194, 5.086, 5.086], "LDA": [5.127, 5.048, 5.048], "HSE06": [5.221, 5.093, 5.093]}, "share_of_Hf_and_Zr_with_eight_bonds_of_those_that_vacancies_allow": {"r²SCAN+rVV10": 1.0, "r²SCAN": 1.0, "PBEsol": 1.0, "LDA": 1.0, "HSE06": 1.0}, "what_explains_them_in_r²SCAN+rVV10": {"volume_per_cation_site_A3": 33.93, "density_g_per_cm3": 6.081, "by_element": {"La": {"coordination": 7.7, "bond_A": 2.371, "bader_charge_e": 2.12, "mean_born_charge_e": 4.13, "shift_against_O_pm_per_MV_per_cm": 1.21}, "Zr": {"coordination": 6.6, "bond_A": 2.153, "bader_charge_e": 2.69, "mean_born_charge_e": 5.44, "shift_against_O_pm_per_MV_per_cm": 2.76}, "O": {"coordination": 3.3, "bond_A": 2.157, "bader_charge_e": -1.35, "mean_born_charge_e": -2.73}, "H": {"coordination": 2.9, "bond_A": 2.198, "bader_charge_e": -0.62, "mean_born_charge_e": -0.96, "shift_against_O_pm_per_MV_per_cm": -9.7}}, "largest_shear_stress_that_the_held_shape_leaves_GPa": 0.2, "anions'_mean_tetragonal_shift_along_a_b_c_A": [0.26, 0.02, 0.02], "vacancies'_and_guest_anions'_sites": [{"what": "H", "bonded_sites": ["La", "Zr", "Zr", "Zr"], "nearest_dopant_A": 2.1}], "effective_polar_frequency_per_cm": 191, "ions'_part_of_the_permittivity_33": {"linear": 71.5, "between fields of ±1 MV/cm": 68.3}}}, "monoclinic (P2₁/c)": {"mean_static_permittivity": {"r²SCAN+rVV10": 20.1, "r²SCAN": 20.5, "PBEsol": 20.9, "LDA": 19.8, "HSE06": 19.6}, "static_permittivity's_principal_values": {"r²SCAN+rVV10": [16.5, 21.2, 22.7], "r²SCAN": [16.9, 21.5, 23.0], "PBEsol": [17.2, 21.9, 23.7], "LDA": [16.2, 20.6, 22.5], "HSE06": [16.5, 20.4, 21.9]}, "mean_optical_permittivity": {"r²SCAN+rVV10": 4.9, "r²SCAN": 4.86, "PBEsol": 5.31, "LDA": 5.3, "HSE06": 4.51}, "Hill_bulk_and_shear_moduli_GPa": {"r²SCAN+rVV10": [162, 89]}, "gap_eV": {"r²SCAN+rVV10": 4.18, "r²SCAN": 4.18, "PBEsol": 3.62, "LDA": 3.63, "HSE06": 5.33}, "lattice_constants_A": {"r²SCAN+rVV10": [5.297, 5.145, 5.244], "r²SCAN": [5.34, 5.171, 5.238], "PBEsol": [5.305, 5.146, 5.222], "LDA": [5.246, 5.102, 5.194], "HSE06": [5.334, 5.167, 5.21]}, "what_explains_them_in_r²SCAN+rVV10": {"angles_deg": [90.0, 90.0, 98.8], "volume_per_cation_site_A3": 35.3, "density_g_per_cm3": 5.844, "by_element": {"La": {"coordination": 6.7, "bond_A": 2.336, "bader_charge_e": 2.12, "mean_born_charge_e": 4.21, "shift_against_O_pm_per_MV_per_cm": 0.66}, "Zr": {"coordination": 6.7, "bond_A": 2.142, "bader_charge_e": 2.68, "mean_born_charge_e": 5.29, "shift_against_O_pm_per_MV_per_cm": 0.58}, "O": {"coordination": 3.4, "bond_A": 2.146, "bader_charge_e": -1.34, "mean_born_charge_e": -2.66}, "H": {"coordination": 2.9, "bond_A": 2.091, "bader_charge_e": -0.62, "mean_born_charge_e": -0.94, "shift_against_O_pm_per_MV_per_cm": -0.08}}, "largest_shear_stress_that_the_held_shape_leaves_GPa": 0.5, "vacancies'_and_guest_anions'_sites": [{"what": "H", "bonded_sites": ["La", "Zr", "Zr"], "nearest_dopant_A": 2.1}], "effective_polar_frequency_per_cm": 346, "ions'_part_of_the_permittivity_33": {"linear": 16.1, "between fields of ±1 MV/cm": 16.1}}}}, "changes": {"from": "ZrO2, stress-free", "the polar phase's mean static permittivity": {"r²SCAN+rVV10": 0.1, "r²SCAN": 0.2, "PBEsol": 0.1, "LDA": 0.2, "HSE06": 0.1, "methods_agree_on_the_sign": "too close to tell"}, "the polar phase's e33, in C/m²": {"r²SCAN+rVV10": 0.0, "r²SCAN": 0.0, "PBEsol": 0.0, "LDA": 0.0, "HSE06": 0.01, "methods_agree_on_the_sign": "too close to tell"}, "the polar phase's d33 with its plane clamped, in pm/V": {"r²SCAN+rVV10": -0.16, "r²SCAN": -0.13, "PBEsol": -0.13, "LDA": -0.15, "HSE06": -0.1, "methods_agree_on_the_sign": "yes"}, "the tetragonal phase's mean static permittivity": {"r²SCAN+rVV10": 8.8, "r²SCAN": 29.1, "PBEsol": 6.8, "LDA": 2.3, "HSE06": 220.3, "methods_agree_on_the_sign": "yes"}, "the monoclinic phase's mean static permittivity": {"r²SCAN+rVV10": 0.3, "r²SCAN": 0.4, "PBEsol": 0.3, "LDA": 0.3, "HSE06": 0.4, "methods_agree_on_the_sign": "yes"}}, "r²SCAN+rVV10_structure_of_the_polar_phase": {"cell_A": [[10.564, 0.0, 0.0], [0.0, 10.155, 0.0], [0.0, 0.0, 10.202]], "fractional_positions": {"La": "0.9953 0.0029 0.9969", "Zr": "0.9837 0.9909 0.4995; 0.0134 0.7550 0.7483; 0.0144 0.7579 0.2495; 0.9843 0.4907 0.9990; 0.9825 0.4926 0.5013; 0.0144 0.2602 0.7456; 0.0148 0.2658 0.2586; 0.7628 0.9897 0.7458; 0.7651 0.9907 0.2506; 0.7360 0.7599 0.0008; 0.7347 0.7581 0.4992; 0.7635 0.4901 0.7505; 0.7654 0.4923 0.2485; 0.7305 0.2589 0.9997; 0.7318 0.2569 0.4986; 0.4838 0.9909 0.9996; 0.4833 0.9896 0.5010; 0.5156 0.7564 0.7507; 0.5159 0.7590 0.2499; 0.4866 0.4930 0.0004; 0.4848 0.4912 0.5003; 0.5147 0.2563 0.7498; 0.5148 0.2576 0.2507; 0.2638 0.9877 0.7519; 0.2658 0.9897 0.2528; 0.2368 0.7535 0.9992; 0.2336 0.7578 0.5002; 0.2654 0.4903 0.7488; 0.2663 0.4929 0.2522; 0.2403 0.2646 0.0014; 0.2358 0.2570 0.4990", "O": "0.8617 0.8516 0.8678; 0.8832 0.8542 0.6219; 0.8665 0.8566 0.3757; 0.8762 0.8465 0.1292; 0.9328 0.5858 0.8179; 0.8157 0.5900 0.5703; 0.9332 0.5889 0.3204; 0.8148 0.5863 0.0666; 0.8643 0.3525 0.8742; 0.8822 0.3555 0.6231; 0.8650 0.3559 0.3751; 0.8877 0.3554 0.1248; 0.9250 0.0931 0.7928; 0.8113 0.0853 0.5565; 0.9376 0.0887 0.3101; 0.8065 0.0977 0.0761; 0.6140 0.8929 0.8745; 0.6319 0.8914 0.6232; 0.6150 0.8930 0.3746; 0.6329 0.8958 0.1240; 0.6814 0.6568 0.8198; 0.5664 0.6582 0.5699; 0.6843 0.6594 0.3189; 0.5671 0.6596 0.0708; 0.6134 0.3931 0.8735; 0.6331 0.3920 0.6245; 0.6153 0.3939 0.3742; 0.6343 0.3934 0.1248; 0.6785 0.1566 0.8209; 0.5650 0.1574 0.5714; 0.6808 0.1598 0.3194; 0.5579 0.1618 0.0686; 0.3676 0.8539 0.8752; 0.3826 0.8551 0.6257; 0.3658 0.8548 0.3758; 0.3874 0.8581 0.1250; 0.4322 0.5897 0.8216; 0.3166 0.5897 0.5703; 0.4341 0.5907 0.3205; 0.3180 0.5886 0.0719; 0.3651 0.3551 0.8736; 0.3844 0.3545 0.6234; 0.3656 0.3562 0.3738; 0.3858 0.3575 0.1244; 0.4267 0.0914 0.8216; 0.3145 0.0897 0.5724; 0.4320 0.0904 0.3225; 0.3051 0.0893 0.0710; 0.1251 0.8786 0.8660; 0.1321 0.8939 0.6221; 0.1153 0.8937 0.3749; 0.1439 0.8806 0.1311; 0.1807 0.6496 0.8219; 0.0666 0.6580 0.5705; 0.1828 0.6579 0.3227; 0.0659 0.6563 0.0700; 0.1160 0.3884 0.8769; 0.1346 0.3916 0.6256; 0.1166 0.3963 0.3783; 0.1361 0.3922 0.1276; 0.1692 0.1470 0.8382; 0.0661 0.1617 0.5650; 0.1829 0.1610 0.3174", "H": "0.0743 0.1857 0.0871"}}, "notes_on_the_results": {"doubts": ["The methods disagree widely on the tetragonal phase's mean static permittivity: from 42.5 to 272.6."]}, "run_times": ["one phase's search with PET-MAD, and its r²SCAN+rVV10 relaxations in our DFT code, 6 runs (96 atoms): 318 to 1,434 s each on 8 vCPUs (AMD EPYC, Intel Xeon).", "r²SCAN+rVV10 relaxations and responses to fields and strains, for 3 phases, in our DFT code (96 atoms): 2,673 s on 16 vCPUs (Intel Xeon).", "the phases relaxed again in r²SCAN, in our DFT code, with steps from PET-MAD (96 atoms): 296 s on 8 vCPUs (Intel Xeon).", "r²SCAN relaxations and responses to fields and strains, for 3 phases, in our DFT code (96 atoms): 2,089 s on 16 vCPUs (Intel Xeon).", "the phases relaxed again in PBEsol, in our DFT code, with steps from PET-MAD (96 atoms): 139 s on 8 vCPUs (AMD EPYC).", "PBEsol relaxations and responses to fields and strains, for 3 phases, in our DFT code (96 atoms): 2,008 s on 16 vCPUs (AMD EPYC 9755).", "the phases relaxed again in LDA, in our DFT code, with steps from PET-MAD (96 atoms): 310 s on 8 vCPUs (Intel Xeon).", "LDA relaxations and responses to fields and strains, for 3 phases, in our DFT code (96 atoms): 1,689 s on 16 vCPUs (Intel Xeon).", "HSE06 relaxations and responses to fields and strains, for 3 phases, in our DFT code (96 atoms): 418 s on one H100."]}